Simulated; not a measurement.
{"formula": "Zr4Co2N", "space_group": "Fd-3m", "property": "electron–phonon coupling and superconductivity", "method": {"name": "An attempt at harmonic phonons and their coupling to the electrons by linear response in r²SCAN, without spin–orbit coupling", "program": "dft", "known_error": "In our tests, several metals that have been made had an imaginary phonon in PBEsol, and of the 48 that didn't, three had one in r²SCAN."}, "notes": ["The run wasn't on the structure given, but on the one to which it relaxes again in r²SCAN without moments.", "The remaining notes are on the crystal's structure and ground state.", "r²SCAN can give a metal moments that are too large, or that the real one lacks, and can choose the wrong order."], "structure": {"origin_choice": 2, "cell": {"a": 12.167}, "sites": [["Zr", "16c", 0, 0, 0], ["Zr", "48f", 0.4396, 0.125, 0.125], ["Co", "32e", 0.2096, 0.2096, 0.2096], ["N", "16d", 0.5, 0.5, 0.5]], "relaxed_in": "r²SCAN", "starting_structure": "a calculated one from the Materials Project"}, "values": {"electron_phonon_coupling_lambda": null, "superconducting_temperature_K": null}, "ground_state": {"method": "r²SCAN", "program": "dft", "energy_above_hull_meV_per_atom": 55, "magnetic_order": "antiferromagnetic"}, "notes_on_the_results": {"notes": ["No value is given. The ground state has moments, which a run in PBEsol didn't keep, and this calculation is of the crystal without them.", "In r²SCAN it has an imaginary harmonic phonon, of 7.4i meV at q = (1, 0, 0) in the reciprocal axes of the cell that is given. The crystal may distort, or be held by its atoms' own motion, or the functional may be wrong. Over the two modes of that frequency, Co has 77% of the atoms' mean square displacement and Zr 22%. Of the mean square motion between Co and its nearest neighbours (Zr), 24% is along the bonds and the rest across them."]}, "run_times": {"this_property": ["r²SCAN single point, 2 runs (28 atoms): 20 s (3×3×3 k-mesh) and 35 s (6×6×6 k-mesh) on 4 vCPUs (Intel Xeon).", "r²SCAN relaxation (28 atoms, 5×5×5 k-mesh, 6 steps): 75 s on 4 vCPUs (Intel Xeon Platinum 8488C).", "r²SCAN DFPT electron–phonon coupling with its ground state, Boltzmann resistivity and Eliashberg equations, stopped early after an imaginary phonon (28 atoms, 108 k-points, 4-point q-mesh): 4.4 min on 60 vCPUs (Intel Xeon).", "Together these used 4.5 vCPU-hours."]}}